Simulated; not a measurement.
{"formula": "Pd2Pt2Cu", "space_group": "Immm", "property": "electric field gradients and quadrupole couplings", "method": {"name": "r²SCAN", "program": "our DFT code", "known_error": "These runs use our DFT code's usual PAW data, as the ground state did."}, "notes": ["The gradients are for atoms at rest. Vzz is the tensor's principal value of largest size. A coupling is the size of eQVzz/h, for the isotope's tabulated quadrupole moment Q (Stone, IAEA, INDC(NDS)-0833, 2021).", "Spin–orbit coupling is left out, which can move the gradients at and beside Pt. In our tests it moved some heavy elements' by next to nothing, and Bi's in Bi₂Se₃ by over half.", "We haven't compared a gradient at Pt with measurement, so the known error doesn't cover it.", "The gradients are those of the magnetic state, whose order, uneven filling of the orbitals or slight distortion can give a site a gradient or an asymmetry that the structure's symmetry forbids. Where it makes a site's atoms differ, the largest is given. An NQR line leaves out the hyperfine field of that order, which would split it."], "caution": "Some of these results are doubtful; see the notes after them.", "values": {"sites": {"Pd": {"Vzz_1e21_V_per_m2": 1.42, "asymmetry": 0.91, "isotope": "105Pd", "quadrupole_coupling_size_MHz": 22.6, "highest_NQR_line_MHz": 6.07}, "Pt": {"Vzz_1e21_V_per_m2": -2.9, "asymmetry": 0.04, "Vzz_axis": "along b"}, "Cu": {"Vzz_1e21_V_per_m2": -0.82, "asymmetry": 0.86, "isotope": "63Cu", "quadrupole_coupling_size_MHz": 4.34, "highest_NQR_line_MHz": 2.43}}}, "structure": {"cell": {"a": 2.745, "b": 3.851, "c": 13.678}, "sites": [["Pd", "4i", 0, 0, 0.1986], ["Pt", "4i", 0, 0, 0.4039], ["Cu", "2a", 0, 0, 0]], "relaxed_in": "r²SCAN", "starting_structure": "a calculated one from the Alexandria database"}, "ground_state": {"method": "r²SCAN", "program": "our DFT code", "energy_above_hull_meV_per_atom": 28, "magnetic_order": "ferromagnetic", "kind_of_order_is_decided_in_this_method": false}, "notes_on_the_results": {"notes": ["At Pt, a coarser mesh of k-points changes the gradient by 8%.", "By Löwdin's projections in our DFT code, Pt's d orbitals hold 9.03 electrons, and dxy + dx²−y² − (dxz + dyz)/2 − dz² is −0.15, with z along the axis of Vzz. These counts move charge from anions to cations, so they compare only between sites with like neighbours, and to about 0.03 electron. A positive imbalance makes Vzz more positive, but uneven p orbitals, which aren't counted, often outweigh it.", "The gradient at Pd and Pt is what is left of large parts that cancel. In our repeats of gradients over 0.3 × 10²¹ V/m² that passed our other checks, our DFT code's and VASP's sizes differed by over a quarter at 3 of 36 sites of Pd.", "At Pd and Cu, a coarser mesh of k-points may change the gradient by up to a quarter, or by 0.04 × 10²¹ V/m² where it is small.", "Where the asymmetry is near 1, Vzz's sign and axis say little.", "The remaining notes are on the crystal's structure and ground state.", "The magnetic order is undecided, since the lowest states are too close to rank with confidence. DFT often gives a metal weak moments that the real one lacks, so this one's may not be real.", "The moments vanish in a run with spin–orbit coupling, so the magnetic order that is given may exist only without it."]}, "run_times": {"this_property": ["Our DFT code, r²SCAN single point with electric field gradients (5 atoms, 5,400 k-points, spin-polarised): 46 s on 16 vCPUs (AMD EPYC).", "Our DFT code, r²SCAN single point with electric field gradients on a coarser k-mesh as a check (5 atoms, 2,688 k-points, spin-polarised): 3.2 min on 4 vCPUs (Intel Xeon).", "Our DFT code, r²SCAN single point (5 atoms, 1,280 k-points, spin-polarised): 81 s on 4 vCPUs (AMD EPYC).", "Together these used 31 vCPU-minutes."]}}